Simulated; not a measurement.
{"formula": "TlSbTe2", "space_group": "R-3m", "property": "effective masses", "method": {"name": "r²SCAN+rVV10 without spin–orbit coupling or phonons, as the bare bands' conductivity masses, averaged over each edge's carriers at 300 K", "program": "The DFT code and BoltzTraP2 26.3.1", "known_error": "In our tests on two lead chalcogenides, of whose gaps spin–orbit coupling takes much, masses without it were about four times the measured ones or more."}, "notes": ["A carrier's mass is the harmonic mean over directions.", "The distance to the next band is the least at one k-point, among the states within 0.1 eV of the edge.", "A density-of-states mass gives the effective density of states at 300 K, and can lie under the conductivity mass where a band isn't parabolic.", "The remaining notes are on the crystal's structure and ground state.", "The ground state's two gaps alone don't show whether spin–orbit coupling has inverted the bands.", "Without spin–orbit coupling, a narrow gap in r²SCAN+rVV10 of a compound of Sb, Te, Hg or Tl can be too wide as well as too narrow.", "With spin–orbit coupling a gap in r²SCAN+rVV10 is usually too narrow, unless the bands are inverted, so it needn't be nearer the real one than the gap without."], "caution": "Some of these results are doubtful; see the notes after them.", "structure": {"cell": {"a": 4.438, "c": 23.419}, "sites": [["Tl", "3a", 0, 0, 0], ["Sb", "3b", 0, 0, 0.5], ["Te", "6c", 0, 0, 0.2402]], "relaxed_in": "r²SCAN+rVV10", "starting_structure": "a measured one from the Crystallography Open Database"}, "values": {"electron_mass_mₑ": 0.13, "electron_masses_by_direction_mₑ": {"in the ab plane": 0.13, "along c": 0.14}, "electron_density_of_states_mass_mₑ": 0.12, "effective_density_of_conduction_states_at_300_K_per_cm3": 9.9e+17, "conduction_bottom_at": "Γ", "distance_to_the_next_conduction_band_eV": 0.53, "hole_mass_mₑ": 0.12, "hole_masses_by_direction_mₑ": {"in the ab plane": 0.11, "along c": 0.15}, "hole_density_of_states_mass_mₑ": 0.1, "effective_density_of_valence_states_at_300_K_per_cm3": 8.3e+17, "valence_top_at": "Γ", "distance_to_the_next_valence_band_eV": 1.38}, "ground_state": {"method": "r²SCAN+rVV10", "program": "dft", "energy_above_hull_meV_per_atom": 0, "magnetic_order": "none"}, "notes_on_the_results": {"notes": ["Spin–orbit coupling, which is left out, takes much of HSE06's gap, so the real masses may be far from these, and even several times lighter.", "With spin–orbit coupling HSE06 leaves little or no gap, so the real crystal may be a semimetal without these band edges.", "The remaining notes are on the crystal's structure and ground state.", "Learned potentials relaxed some other structures of this formula and put them higher, and DFT didn't calculate them, so one may still be lower."]}, "run_times": {"this_property": ["r²SCAN+rVV10 single point with band energies, 4 runs (4 atoms, 196 k-points): from 5 s (bands at 50 k-points) to 19 s (bands at 256 k-points) on 4 vCPUs (AMD EPYC), summing to 59 s.", "r²SCAN+rVV10 single point with band energies, 2 runs (4 atoms, 196 k-points, bands at 320 k-points): 6 to 7 s each on 16 vCPUs (AMD EPYC).", "BoltzTraP2, band interpolation and Boltzmann transport (4 atoms, 3 bands, 773 irreducible k-points): 36 s on 4 vCPUs (AMD EPYC).", "Together these used 9.8 vCPU-minutes."]}}